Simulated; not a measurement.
{"series": "Ions by the loss of CO from MnCp(CO)L (L neutral), in the gas", "what_changes": "the ligand L", "about": "These values are gathered from the members' own records, and the series may have further members that aren't given here. A pair of members is compared in the methods that have both. The methods disagree on it if two put it in opposite orders, each by more than any stated margin, and it's otherwise too close to tell if one is within that margin. Signs are counted likewise. A percentage is null where the mean size is within the margin. Agreement between methods doesn't show that they're right.", "quantities": [{"quantity": "the threshold at 0 K of dissociative ionisation, in eV", "methods_and_checks": ["A threshold is the least energy that an electron has to bring for the parts at rest, with no barrier or resonance calculated, and a negative one means that the step gives out energy. Single points in PySCF, in a triple-zeta basis with diffuse functions (quadruple zeta for CCSD(T)), on ωB97X-D3(BJ) structures, with a shared spin–orbit shift and, unless the value is vertical, zero-point energy. A member may never have been made. Each ion has the lowest form that any start reached. Other isomers weren't searched for, and may lie lower. The check that follows covers only the members that are marked as within it. On 16 measured thresholds of dissociative ionisation (of halomethanes, three hydrides and three carbonyls), ωB97M-V is off by a mean of 0.25 eV (2.1%), which passes the limit of 3% that was set beforehand, as do its trends."], "members": [{"member": "e⁻ + MnCp(C2Me2)(CO) → MnCp(C2Me2)⁺ + CO + 2 e⁻ (L = C2Me2, 2-butyne)", "note": "The methods disagree on the spin of MnCp(C2Me2)(CO): the singlet is lower in r²SCAN-D4 and B2GP-PLYP-D3(BJ), by up to 0.58 eV. The relaxed MnCp(C2Me2)(CO) is taken as the triplet in every method. In the reference determinant of B2GP-PLYP-D3(BJ), MnCp(C2Me2)(CO) is a mixture of spins (⟨S²⟩ is 2.68, against 2.00 for a pure triplet), which makes B2GP-PLYP-D3(BJ) less sure.", "ωB97M-V": 6.21, "PBE0-D3(BJ)": 6.47, "r²SCAN-D4": 7.26, "B2GP-PLYP-D3(BJ)": 6.37}, {"member": "e⁻ + MnCp(CO)(N2) → MnCp(N2)⁺ + CO + 2 e⁻ (L = N2, dinitrogen)", "note": "The methods disagree on the spin of MnCp(CO)(N2): the singlet is lower in B2GP-PLYP-D3(BJ), by up to 0.18 eV. The relaxed MnCp(CO)(N2) is taken as the triplet in every method. In the reference determinant of B2GP-PLYP-D3(BJ), MnCp(CO)(N2) is a mixture of spins (⟨S²⟩ is 2.50, against 2.00 for a pure triplet), which makes B2GP-PLYP-D3(BJ) less sure.", "ωB97M-V": 6.61, "PBE0-D3(BJ)": 6.86, "r²SCAN-D4": 7.7, "B2GP-PLYP-D3(BJ)": 6.64}, {"member": "e⁻ + MnCp(CO)(CNMe) → MnCp(CNMe)⁺ + CO + 2 e⁻ (L = CNMe, methyl isocyanide)", "note": "The methods disagree on the spin of MnCp(CO)(CNMe): the singlet is lower in B2GP-PLYP-D3(BJ), by up to 0.10 eV. The relaxed MnCp(CO)(CNMe) is taken as the triplet in every method. In the reference determinant of B2GP-PLYP-D3(BJ), MnCp(CO)(CNMe) is a mixture of spins (⟨S²⟩ is 2.58, against 2.00 for a pure triplet), which makes B2GP-PLYP-D3(BJ) less sure.", "ωB97M-V": 5.84, "PBE0-D3(BJ)": 6.07, "r²SCAN-D4": 6.88, "B2GP-PLYP-D3(BJ)": 5.77}, {"member": "e⁻ + MnCp(CO)(PF3) → MnCp(PF3)⁺ + CO + 2 e⁻ (L = PF3, trifluorophosphine)", "note": "The methods disagree on the spin of MnCp(CO)(PF3): the singlet is lower in B2GP-PLYP-D3(BJ), by up to 0.20 eV. The relaxed MnCp(CO)(PF3) is taken as the triplet in every method. In the reference determinant of B2GP-PLYP-D3(BJ), MnCp(CO)(PF3) is a mixture of spins (⟨S²⟩ is 2.24, against 2.00 for a pure triplet), which makes B2GP-PLYP-D3(BJ) less sure.", "ωB97M-V": 7.1, "PBE0-D3(BJ)": 7.2, "r²SCAN-D4": 7.99, "B2GP-PLYP-D3(BJ)": 7.53}, {"member": "e⁻ + MnCp(CO)(PH3) → MnCp(PH3)⁺ + CO + 2 e⁻ (L = PH3, phosphine)", "note": "The methods disagree on the spin of MnCp(CO)(PH3): the singlet is lower in B2GP-PLYP-D3(BJ), by up to 0.07 eV. The relaxed MnCp(CO)(PH3) is taken as the triplet in every method. In the reference determinant of B2GP-PLYP-D3(BJ), MnCp(CO)(PH3) is a mixture of spins (⟨S²⟩ is 2.55, against 2.00 for a pure triplet), which makes B2GP-PLYP-D3(BJ) less sure.", "ωB97M-V": 6.11, "PBE0-D3(BJ)": 6.26, "r²SCAN-D4": 7.04, "B2GP-PLYP-D3(BJ)": 6.03}, {"member": "e⁻ + MnCp(CO)(NH3) → MnCp(NH3)⁺ + CO + 2 e⁻ (L = NH3, ammine)", "note": "The methods disagree on the spin of MnCp(CO)(NH3): the singlet is lower in B2GP-PLYP-D3(BJ), by up to 0.38 eV. The relaxed MnCp(CO)(NH3) is taken as the triplet in every method. The quintet of MnCp(CO)(NH3) lies too close to its triplet to be sure of its spin. Its own record has more doubts.", "ωB97M-V": 5.61, "PBE0-D3(BJ)": 5.73, "r²SCAN-D4": 6.46, "B2GP-PLYP-D3(BJ)": 5.32}, {"member": "e⁻ + MnCp(CO)(NCMe) → MnCp(NCMe)⁺ (rearranged) + CO + 2 e⁻ (L = NCMe, acetonitrile)", "note": "MnCp(CO)(NCMe) has 1 further Mn–C contact at a bonding distance (2.03 Å). MnCp(NCMe)⁺ has 1 stretched or broken Mn–C bond (3.19 Å). So this value isn't comparable with an intact ion's. The methods disagree on the spin of MnCp(CO)(NCMe): the singlet is lower in B2GP-PLYP-D3(BJ), by up to 0.51 eV. The relaxed MnCp(CO)(NCMe) is taken as the triplet in every method. In the reference determinant of B2GP-PLYP-D3(BJ), MnCp(CO)(NCMe) is a mixture of spins (⟨S²⟩ is 2.78, against 2.00 for a pure triplet), which makes B2GP-PLYP-D3(BJ) less sure.", "ωB97M-V": 5.46, "PBE0-D3(BJ)": 5.75, "r²SCAN-D4": 6.59, "B2GP-PLYP-D3(BJ)": 5.45}, {"member": "e⁻ + MnCp(CO)(OH2) → MnCp(OH2)⁺ + CO + 2 e⁻ (L = OH2, aqua)", "note": "The methods disagree on the spin of MnCp(CO)(OH2): the triplet is lower in r²SCAN-D4, by up to 0.25 eV. The relaxed MnCp(CO)(OH2) is taken as the quintet in every method. In the reference determinant of B2GP-PLYP-D3(BJ), MnCp(CO)(OH2) is a mixture of spins (⟨S²⟩ is 6.77, against 6.00 for a pure quintet), which makes B2GP-PLYP-D3(BJ) less sure.", "ωB97M-V": 5.89, "PBE0-D3(BJ)": 6.09, "r²SCAN-D4": 6.42, "B2GP-PLYP-D3(BJ)": 5.68}, {"member": "e⁻ + MnCp(CO)(SMe2) → MnCp(SMe2)⁺ + CO + 2 e⁻ (L = SMe2, dimethyl sulfide)", "note": "In the reference determinant of B2GP-PLYP-D3(BJ), MnCp(CO)(SMe2) is a mixture of spins (⟨S²⟩ is 2.57, against 2.00 for a pure triplet), which makes B2GP-PLYP-D3(BJ) less sure.", "ωB97M-V": 5.81, "PBE0-D3(BJ)": 5.95, "r²SCAN-D4": 6.72, "B2GP-PLYP-D3(BJ)": 5.67}], "agreement": {"margin": 0.05, "all methods": {"on_each_member's_sign": {"agree": 9, "disagree": 0}, "on_each_pair's_order": {"agree": 30, "disagree": 3, "too_close_to_tell": 3}}, "PBE0-D3(BJ) against ωB97M-V": {"on_each_member's_sign": {"agree": 9, "disagree": 0}, "on_each_pair's_order": {"agree": 33, "disagree": 0, "too_close_to_tell": 3}, "mean_difference": 0.193, "mean_absolute_difference_as_percent_of_the_mean_size": 3.2, "mean_absolute_difference_in_changes_between_members_as_percent_of_their_mean_size": 13.9}, "r²SCAN-D4 against ωB97M-V": {"on_each_member's_sign": {"agree": 9, "disagree": 0}, "on_each_pair's_order": {"agree": 30, "disagree": 3, "too_close_to_tell": 3}, "mean_difference": 0.936, "mean_absolute_difference_as_percent_of_the_mean_size": 15.4, "mean_absolute_difference_in_changes_between_members_as_percent_of_their_mean_size": 33.6}, "B2GP-PLYP-D3(BJ) against ωB97M-V": {"on_each_member's_sign": {"agree": 9, "disagree": 0}, "on_each_pair's_order": {"agree": 32, "disagree": 1, "too_close_to_tell": 3}, "mean_difference": -0.02, "mean_absolute_difference_as_percent_of_the_mean_size": 2.6, "mean_absolute_difference_in_changes_between_members_as_percent_of_their_mean_size": 41.4}}}, {"quantity": "the threshold at 0 K of dissociative attachment, with the electron on what remains, in eV", "methods_and_checks": ["A threshold is the least energy that an electron has to bring for the parts at rest, with no barrier or resonance calculated, and a negative one means that the step gives out energy. Single points in PySCF, in a triple-zeta basis with diffuse functions (quadruple zeta for CCSD(T)), on ωB97X-D3(BJ) structures, with a shared spin–orbit shift and, unless the value is vertical, zero-point energy. A member may never have been made. Each ion has the lowest form that any start reached. Other isomers weren't searched for, and may lie lower. Thresholds of attachment aren't checked against measurements."], "members": [{"member": "e⁻ + MnCp(C2Me2)(CO) → MnCp(C2Me2)⁻ + CO (L = C2Me2, 2-butyne)", "note": "The methods disagree on the spin of MnCp(C2Me2)(CO): the singlet is lower in r²SCAN-D4 and B2GP-PLYP-D3(BJ), by up to 0.58 eV. The relaxed MnCp(C2Me2)(CO) is taken as the triplet in every method. The methods disagree on the spin of MnCp(C2Me2)⁻: the sextet is lower in B2GP-PLYP-D3(BJ), by up to 0.26 eV. The relaxed MnCp(C2Me2)⁻ is taken as the quartet in every method. Its own record has more doubts.", "ωB97M-V": 0.18, "PBE0-D3(BJ)": 0.52, "r²SCAN-D4": 0.94, "B2GP-PLYP-D3(BJ)": 0.85}, {"member": "e⁻ + MnCp(CO)(N2) → MnCp(N2)⁻ (as loosely held pieces) + CO (L = N2, dinitrogen)", "note": "MnCp(N2)⁻ has 1 stretched or broken Mn–N bond (5.77 Å). Without the long bond, its pieces are C5H5Mn (Hirshfeld charge -0.98) and N2 (Hirshfeld charge -0.02). So this value isn't comparable with an intact ion's. The methods disagree on the spin of MnCp(CO)(N2): the singlet is lower in B2GP-PLYP-D3(BJ), by up to 0.18 eV. The relaxed MnCp(CO)(N2) is taken as the triplet in every method. The methods disagree on the spin of MnCp(N2)⁻: the quartet is lower in r²SCAN-D4, by up to 0.07 eV. The relaxed MnCp(N2)⁻ is taken as the sextet in every method. Its own record has more doubts.", "ωB97M-V": -0.04, "PBE0-D3(BJ)": 0.41, "r²SCAN-D4": 1.45, "B2GP-PLYP-D3(BJ)": -0.08}, {"member": "e⁻ + MnCp(CO)(CNMe) → MnCp(CNMe)⁻ + CO (L = CNMe, methyl isocyanide)", "note": "The methods disagree on the spin of MnCp(CO)(CNMe): the singlet is lower in B2GP-PLYP-D3(BJ), by up to 0.10 eV. The relaxed MnCp(CO)(CNMe) is taken as the triplet in every method. ωB97M-V lies 0.36 eV outside the other functionals' range for this value, so the main value is unsure. In smaller compounds of transition metals where it did so, CCSD(T) usually lay towards the others. Its own record has more doubts.", "ωB97M-V": 0.35, "PBE0-D3(BJ)": 0.71, "r²SCAN-D4": 1.25, "B2GP-PLYP-D3(BJ)": 1.0}, {"member": "e⁻ + MnCp(CO)(PF3) → MnCp(PF3)⁻ + CO (L = PF3, trifluorophosphine)", "note": "The methods disagree on the spin of MnCp(CO)(PF3): the singlet is lower in B2GP-PLYP-D3(BJ), by up to 0.20 eV. The relaxed MnCp(CO)(PF3) is taken as the triplet in every method. In the reference determinant of B2GP-PLYP-D3(BJ), MnCp(CO)(PF3) is a mixture of spins (⟨S²⟩ is 2.24, against 2.00 for a pure triplet), which makes B2GP-PLYP-D3(BJ) less sure. Its own record has more doubts.", "ωB97M-V": 0.18, "PBE0-D3(BJ)": 0.26, "r²SCAN-D4": 0.58, "B2GP-PLYP-D3(BJ)": 0.96}, {"member": "e⁻ + MnCp(CO)(PH3) → MnCp(PH3)⁻ (as loosely held pieces) + CO (L = PH3, phosphine)", "note": "MnCp(PH3)⁻ has 1 stretched or broken Mn–P bond (5.97 Å). Without the long bond, its pieces are C5H5Mn (Hirshfeld charge -0.96) and PH3 (Hirshfeld charge -0.04). So this value isn't comparable with an intact ion's. The methods disagree on the spin of MnCp(CO)(PH3): the singlet is lower in B2GP-PLYP-D3(BJ), by up to 0.07 eV. The relaxed MnCp(CO)(PH3) is taken as the triplet in every method. In the reference determinant of B2GP-PLYP-D3(BJ), MnCp(CO)(PH3) is a mixture of spins (⟨S²⟩ is 2.55, against 2.00 for a pure triplet), which makes B2GP-PLYP-D3(BJ) less sure.", "ωB97M-V": 0.3, "PBE0-D3(BJ)": 0.68, "r²SCAN-D4": 1.61, "B2GP-PLYP-D3(BJ)": 0.19}, {"member": "e⁻ + MnCp(CO)(NH3) → MnCp(NH3)⁻ (as loosely held pieces) + CO (L = NH3, ammine)", "note": "MnCp(NH3)⁻ has 1 stretched or broken Mn–N bond (3.80 Å). Without the long bond, its pieces are C5H5Mn (Hirshfeld charge -0.92) and NH3 (Hirshfeld charge -0.08). So this value isn't comparable with an intact ion's. The methods disagree on the spin of MnCp(CO)(NH3): the singlet is lower in B2GP-PLYP-D3(BJ), by up to 0.38 eV. The relaxed MnCp(CO)(NH3) is taken as the triplet in every method. The quintet of MnCp(CO)(NH3) lies too close to its triplet to be sure of its spin. Its own record has more doubts.", "ωB97M-V": 0.24, "PBE0-D3(BJ)": 0.5, "r²SCAN-D4": 1.38, "B2GP-PLYP-D3(BJ)": -0.12}, {"member": "e⁻ + MnCp(CO)(NCMe) → MnCp(NCMe)⁻ (rearranged) + CO (L = NCMe, acetonitrile)", "note": "MnCp(CO)(NCMe) has 1 further Mn–C contact at a bonding distance (2.03 Å). MnCp(NCMe)⁻ has 1 stretched or broken Mn–N bond (3.34 Å), 1 stretched or broken C–C bond (3.75 Å) and 1 new Mn–C contact at a bonding distance (2.13 Å). So this value isn't comparable with an intact ion's. That form came from a start with a ligand already split, which anions with most other ligands didn't have. The methods disagree on the spin of MnCp(CO)(NCMe): the singlet is lower in B2GP-PLYP-D3(BJ), by up to 0.51 eV. The relaxed MnCp(CO)(NCMe) is taken as the triplet in every method. In the reference determinant of B2GP-PLYP-D3(BJ), MnCp(CO)(NCMe) is a mixture of spins (⟨S²⟩ is 2.78, against 2.00 for a pure triplet), which makes B2GP-PLYP-D3(BJ) less sure.", "ωB97M-V": -1.79, "PBE0-D3(BJ)": -1.22, "r²SCAN-D4": -0.46, "B2GP-PLYP-D3(BJ)": -1.71}, {"member": "e⁻ + MnCp(CO)(OH2) → MnCp(OH2)⁻ (as loosely held pieces) + CO (L = OH2, aqua)", "note": "MnCp(OH2)⁻ has 1 stretched or broken Mn–O bond (3.76 Å). Without the long bond, its pieces are C5H5Mn (Hirshfeld charge -0.82) and OH2 (Hirshfeld charge -0.18). So this value isn't comparable with an intact ion's. The methods disagree on the spin of MnCp(CO)(OH2): the triplet is lower in r²SCAN-D4, by up to 0.25 eV. The relaxed MnCp(CO)(OH2) is taken as the quintet in every method. The methods disagree on the spin of MnCp(OH2)⁻: the doublet is lower in r²SCAN-D4, by up to 0.26 eV. The relaxed MnCp(OH2)⁻ is taken as the sextet in every method. Its own record has more doubts.", "ωB97M-V": -0.14, "PBE0-D3(BJ)": 0.13, "r²SCAN-D4": 0.66, "B2GP-PLYP-D3(BJ)": -0.45}, {"member": "e⁻ + MnCp(CO)(SMe2) → MnCp(SMe2)⁻ (rearranged) + CO (L = SMe2, dimethyl sulfide)", "note": "MnCp(SMe2)⁻ has 1 stretched or broken C–S bond (3.88 Å) and 1 new Mn–C contact at a bonding distance (2.14 Å). So this value isn't comparable with an intact ion's. That form came from a start with a ligand already split, which anions with most other ligands didn't have. In the reference determinant of B2GP-PLYP-D3(BJ), MnCp(CO)(SMe2) is a mixture of spins (⟨S²⟩ is 2.57, against 2.00 for a pure triplet), which makes B2GP-PLYP-D3(BJ) less sure.", "ωB97M-V": -1.89, "PBE0-D3(BJ)": -1.54, "r²SCAN-D4": -0.89, "B2GP-PLYP-D3(BJ)": -1.99}], "agreement": {"margin": 0.05, "all methods": {"on_each_member's_sign": {"agree": 6, "disagree": 3}, "on_each_pair's_order": {"agree": 23, "disagree": 12, "too_close_to_tell": 1}}, "PBE0-D3(BJ) against ωB97M-V": {"on_each_member's_sign": {"agree": 7, "disagree": 1, "too_close_to_tell": 1}, "on_each_pair's_order": {"agree": 32, "disagree": 1, "too_close_to_tell": 3}, "mean_difference": 0.34, "mean_absolute_difference_as_percent_of_the_mean_size": 59.9, "mean_absolute_difference_in_changes_between_members_as_percent_of_their_mean_size": 17.1}, "r²SCAN-D4 against ωB97M-V": {"on_each_member's_sign": {"agree": 7, "disagree": 1, "too_close_to_tell": 1}, "on_each_pair's_order": {"agree": 28, "disagree": 6, "too_close_to_tell": 2}, "mean_difference": 1.01, "mean_absolute_difference_as_percent_of_the_mean_size": 178.7, "mean_absolute_difference_in_changes_between_members_as_percent_of_their_mean_size": 45.2}, "B2GP-PLYP-D3(BJ) against ωB97M-V": {"on_each_member's_sign": {"agree": 7, "disagree": 1, "too_close_to_tell": 1}, "on_each_pair's_order": {"agree": 28, "disagree": 4, "too_close_to_tell": 4}, "mean_difference": 0.14, "mean_absolute_difference_as_percent_of_the_mean_size": 60.7, "mean_absolute_difference_in_changes_between_members_as_percent_of_their_mean_size": 56.8}}}]}